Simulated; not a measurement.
{"material": "amorphous Al₅₆Si₄₄ oxynitride with 50% N", "nominal_atomic_percent": {"Al": 23.57, "N": 28.96, "O": 28.96, "Si": 18.52}, "how_its_cells_were_made": "The learned potential PET-MAD-S 1.6 cooled 6 melts of about 101 atoms (starting temperature 3800 to 4200 K) at 83 to 92 K/ps, with its pressure corrected to DFT's, to 45% of their starting temperature, and then to 300 K in a few ps. VASP, in r²SCAN+rVV10 without spin, then relaxed each glass's atoms and volume at 0 K. Springs kept the hot anions from pairing. So fast a quench leaves more disorder than a real glass has, and the composition may really crystallise or unmix.", "cell": "Number 4 of 6. One cell's values scatter about the glass's.", "atoms_in_the_cell": {"Al": 23, "N": 29, "O": 29, "Si": 19}, "structure": {"method": "A learned potential's quench, last relaxed in r²SCAN+rVV10 by our DFT code.", "cubic_cell_side_angstrom": 10.375, "positions_angstrom": {"Al": [[9.69, 5.09, 0.53], [6.45, 7.16, 7.65], [7.16, 10.06, 0.7], [0.38, 1.57, 7.69], [7.48, 6.86, 4.82], [1.17, 3.25, 2.27], [2.75, 8.58, 9.71], [9.08, 3.24, 5.72], [3.34, 3.37, 7.64], [6.75, 4.28, 6.72], [1.56, 6.83, 5.96], [8.6, 3.37, 8.87], [2.42, 9.55, 4.14], [5.48, 7.43, 0.21], [4.67, 9.13, 7.23], [4.42, 10.25, 1.48], [4.19, 3.02, 1.33], [10.22, 8.72, 4.45], [0.7, 6.64, 9.1], [6.77, 4.95, 0.25], [3.25, 1.12, 9.19], [1.74, 9.16, 7.28], [6.09, 3.03, 4.06]], "N": [[0.5, 10.13, 8.15], [2.04, 0.93, 4.46], [7.46, 6.04, 6.53], [3.29, 9.77, 8.37], [6.65, 0.79, 9.31], [6.16, 6.28, 1.58], [8.31, 1.17, 1.05], [1.46, 8.64, 5.54], [1.01, 8.9, 2.97], [6.39, 8.94, 7.66], [1.96, 2.42, 8.68], [0.01, 2.07, 5.96], [0.9, 8.24, 10.2], [4.68, 1.86, 4.3], [6.73, 6.66, 9.42], [8.93, 6.79, 0.7], [5.83, 3.15, 0.38], [0.1, 1.88, 2.9], [9.38, 6.85, 8.42], [8.5, 8.34, 5.16], [8.5, 6.38, 3.33], [2.01, 7.22, 7.9], [2.98, 5.86, 5.33], [4.65, 7.06, 7.11], [2.41, 3.63, 3.56], [5.67, 6.37, 4.4], [8.3, 4.09, 0.09], [0.73, 4.95, 9.71], [8.45, 9.2, 9.53]], "O": [[2.61, 3.68, 0.83], [4.3, 9.79, 5.67], [2.92, 2.9, 6.1], [0.03, 4.68, 2.09], [5.43, 9.13, 0.5], [3.5, 4.88, 8.48], [8.99, 4.24, 7.29], [2.82, 9.33, 0.97], [3.88, 7.16, 9.76], [1.0, 6.11, 3.79], [0.47, 2.6, 0.61], [4.16, 9.8, 3.23], [5.08, 4.51, 6.32], [9.54, 0.07, 4.56], [9.56, 4.27, 4.48], [10.36, 6.14, 6.13], [0.23, 0.0, 0.68], [7.56, 8.72, 1.91], [5.97, 0.85, 1.75], [3.51, 6.08, 2.69], [7.3, 2.93, 2.84], [9.46, 1.95, 8.74], [5.04, 4.09, 2.83], [3.71, 1.32, 0.59], [8.13, 0.29, 6.86], [6.82, 3.36, 8.26], [6.69, 0.05, 4.61], [4.51, 2.22, 8.43], [7.26, 3.19, 5.46]], "Si": [[1.49, 3.48, 9.95], [7.02, 2.15, 1.49], [7.43, 10.1, 8.25], [8.09, 9.95, 5.37], [1.21, 9.07, 1.37], [5.06, 0.21, 4.46], [4.6, 5.97, 5.71], [9.89, 5.41, 3.48], [7.89, 7.16, 1.97], [3.5, 6.45, 8.25], [0.36, 1.32, 4.49], [2.49, 5.33, 3.8], [5.12, 5.76, 2.89], [5.97, 2.29, 9.2], [9.1, 5.92, 7.07], [3.01, 2.34, 4.61], [10.19, 9.56, 9.54], [8.33, 7.38, 9.62], [9.89, 1.43, 1.4]]}}, "density": {"method": "The volume that VASP's r²SCAN+rVV10 gave after the learned potential's quench.", "known_error": "It was 4% from the measured density (root mean square) in 45 oxide glasses and dense films.", "g_per_cm3": 3.01}, "thermal_conductivity": {"method": "Calculated by the harmonic theory of Allen and Feldman, in r²SCAN+rVV10 without spin, by our plane-wave PAW DFT code. That relaxed the cell's atoms again at its volume, to 0.003 eV/Å, and found its force constants by perturbation theory, at 500 eV and Γ. They were interpolated to 4×4×4 wavevectors, with the long-ranged forces of the Born charges. A mode's diffusivity sums its couplings to the others by the heat flux, and we gave that sum's delta function a Gaussian's standard deviation of 1.7 meV, which is four spacings of the lower half of the modes. The modes have Bose–Einstein statistics, and the structure is frozen at every temperature. Anharmonicity, the long free paths of sound waves, any electrons' heat and a film's interfaces are left out.", "known_error": "It usually reads low, and it failed its check on films. For about 55 bulk oxide glasses at room temperature, it gave a median 0.8 of the measured value, and 0.65 to 1.1 for eight in ten. About a quarter of those were measured as diffusivities, which we multiplied by our own heat capacities. For 19 oxide and nitride films the median was 0.8 too, but that range was 0.5 to 1.6, and it predicted the changes between one laboratory's films no better than assuming none. In–Zn and In–Ga–Zn oxides read 0.45 to 0.75, and no oxide of Hf or Zr could be checked. Other temperatures are nearly unchecked, and the cold values can be much lower still, as Si₃N₄'s was at 100 K.", "cautions": ["Some of these results are doubtful; see the notes after them."], "at_300_k_w_per_m_k": 1.37, "along_x_y_and_z_at_300_k_w_per_m_k": [1.51, 1.2, 1.41], "by_temperature_w_per_m_k": {"100 K": 0.54, "150 K": 0.846, "200 K": 1.08, "250 K": 1.25, "300 K": 1.37, "400 K": 1.54, "500 K": 1.63, "600 K": 1.69}, "notes_on_the_results": {"cautions": ["In this cell, halving or doubling the Gaussian changes the value at 100 K by 12%."]}}, "dielectric_response": {"method": "Perturbation theory in r²SCAN+rVV10 by our DFT code, on a shifted 2×2×2 mesh, with the ions' part from the harmonic modes at Γ. One soft mode can dominate that part in a cell.", "known_error": "These weren't themselves checked against measurements. In 356 oxide cells both constants were a median 2% above those of a method in VASP, whose static constant erred by about 25% against measured oxides. That one was 1.6 to 1.8 times too high for five of nine films with much La or Zr, and only 0.4 to 0.6 of the four highest measured constants, those of Nb₂O₅, SrTa₂O₆, LaLuO₃ and a bismuth borate.", "electronic_dielectric_constant": 3.43, "static_dielectric_constant": 9.66, "mean_born_charges_e": {"Al": 2.74, "N": -2.3, "O": -1.98, "Si": 3.22}}, "run_times": ["r²SCAN+rVV10 relaxation, perturbation theory with a field and Allen–Feldman sums in our DFT code (100 atoms): 362 s on 16 vCPUs (AMD EPYC)."]}